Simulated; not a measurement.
{"formula": "Ra2MnTaO6", "space_group": "I4/mmm", "property": "orbital make-up of the electronic states", "method": {"name": "r²SCAN+U (U = 1.7 eV on Mn), with Löwdin's projections of the states", "program": "our DFT code", "known_error": "In our tests on eleven compounds of Cr to Ni, VASP's U, which acts on other orbitals than our DFT code's, gave the d states 1 to 9 points more of the valence edge, in one made the lowest empty state another band's, and moved the d states' centre up by up to 0.4 eV and the anion's p down by up to 0.6 in the five where those were compared, while another choice of orbitals often changes a share by 10 to 60% of itself."}, "notes": ["Our DFT code projects the states on free atoms' orbitals, made orthogonal by Löwdin's method, and our own script averages over energy, so counts and shares are approximate.", "A shell's centre is the mean energy of the middle 80% of its filled states, over all its element's atoms, and its marks are the means around their 10% and 90% points. Its count includes its share of the bonds, so a formally empty shell has one too.", "What a shell has below the lowest energy that is counted, as in the 2s bands of N, O and F, is left out, so its count can be short.", "Energies are from the valence-band top, and states are counted down to −12 eV. A shell may have gaps between its marks, so its centre is a mean and needn't be a level. Weight in a distant band can pull a mark far out, and the centre too.", "The U lowers the filled states of the shell that it acts on and raises the empty ones, so these figures depend on its size.", "The shares of the highest filled and the lowest empty state are means over any states that are degenerate with them. Those within 0.3 eV can differ, since a flatter band nearby can outweigh that state.", "The rest of the states lies in shells that aren't named, such as most elements' outer s, or in no orbital, as between the atoms. Most metals' empty p shells aren't projected on, so their neighbours' counts and shares take in part of that weight.", "The empty d shell of Ra is projected on for the shares, and not for the counts.", "The d shell of Ra is wide enough to take in part of the neighbours' states, so its weight in the filled states can be too high.", "These states are calculated without spin–orbit coupling, which would split Ta 5d.", "The remaining notes are on the crystal's structure and ground state.", "Nearly all the compounds of Ra from which the hull is built are copies of like elements' compounds, so a missing competing phase is likelier than usual.", "In our tests on oxides, the gap in r²SCAN with a U missed measured ones by 0.5 eV on average, and was about as often too wide as too narrow.", "r²SCAN+U can choose the wrong magnetic order, or give one to a crystal that really has none."], "caution": "The crystal's structure or ground state is in some doubt; see the notes after the results.", "structure": {"cell": {"a": 5.634, "c": 8.916}, "sites": [["Ra", "4d", 0, 0.5, 0.25], ["Mn", "2a", 0, 0, 0], ["Ta", "2b", 0, 0, 0.5], ["O", "4e", 0, 0, 0.2792], ["O", "8h", 0.2456, 0.2456, 0]], "relaxed_in": "r²SCAN+U (U = 1.7 eV on Mn)", "starting_structure": "a guess, made by putting other elements into another crystal's structure, with its cell estimated from like compounds, by learned potentials and a fit to DFT's volumes"}, "values": {"filled_shells": {"Mn 3d": {"electrons_per_atom": 4.9, "centre_eV": -3.59, "lower_mark_eV": -5.1, "upper_mark_eV": -1.0}, "Ta 5d": {"electrons_per_atom": 2.4, "centre_eV": -3.62, "lower_mark_eV": -6.3, "upper_mark_eV": -2.3}, "O 2p": {"electrons_per_atom": 5.1, "centre_eV": -2.27, "lower_mark_eV": -4.8, "upper_mark_eV": -0.7}}, "shares_within_0.3_eV_of_the_valence_band_top_percent": {"O 2p": 75, "Mn 3d": 21, "Ta 5d": 1, "the rest": 4}, "shares_within_0.3_eV_of_the_conduction_band_bottom_percent": {"Mn 3d": 58, "O 2p": 23, "Ta 5d": 7, "the rest": 11}, "shares_of_the_highest_filled_state_percent": {"O 2p": 73, "Mn 3d": 23, "the rest": 3}, "shares_of_the_lowest_empty_state_percent": {"Mn 3d": 61, "O 2p": 18, "Ta 5d": 9, "the rest": 12}}, "ground_state": {"method": "r²SCAN+U", "program": "our DFT code", "energy_above_hull_meV_per_atom": 29, "magnetic_order": "antiferromagnetic"}, "notes_on_the_results": {"notes": ["The remaining notes are on the crystal's structure and ground state.", "In rougher runs, whose k-points may differ, another magnetic order lies only 0.4 meV per Mn above the one that is given, and has a gap in r²SCAN+U that is about 0.7 eV wider.", "The electrons with a U may settle in several states, and this is the lowest that a search found in this cell."]}, "run_times": {"this_property": ["Our DFT code, r²SCAN+U single point with density of states, 2 runs (20 atoms, 100 k-points, 700-point k-mesh for the density of states, spin-polarised): 69 to 74 s each on 16 vCPUs (Intel Xeon).", "Of these, the runs added for the analysis of the shells (methods run: r²SCAN+U) used 20 vCPU-minutes.", "Of these, the runs added for the analysis of the band edges (methods run: r²SCAN+U) used 18 vCPU-minutes.", "A calculation may also rest on runs that weren't added for it."]}}